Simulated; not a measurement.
{"formula": "Li4OsTcO6", "space_group": "C2", "property": "relaxed structure and formation energy", "method": {"name": "r²SCAN", "program": "dft", "known_error": "On oxides and halides in our tests, it missed measured formation enthalpies by 0.07 eV per atom and volumes by 1% on average. Its competing phases and elements may have used any of our builds. Put on one zero, their energies agreed within 0.13 meV per atom in nine of ten, but about one magnetic run in fifty ended in another state."}, "notes": ["A learned potential took the relaxation's first steps, and DFT finished it. No distortion of lower symmetry was looked for, except any that an order of spins or orbitals brings, so the crystal may be unstable against one.", "The values with spin–orbit coupling rest on a further run, with no atom moved and the spins started along c. All the others leave it out.", "The hull is built from a list of measured and predicted phases of these elements, in the same method. Most of those were relaxed by a learned potential and then loosely by DFT, which in a few left the potential's cell as it was.", "In our tests the cohesive energies of 22 transition metals missed by 0.4 eV per atom on average, and a compound carries its elements' errors in proportion.", "The density takes Tc's mass number as 98.", "A label such as Li1 counts that element's sites, in the structure's order.", "The formation energy is relative to bcc Li, hcp Os, hcp Tc and O₂ molecules.", "Our list of phases has no other structure of this formula, so none was compared.", "Technetium has no stable isotope, so this crystal is radioactive.", "Its gap is called direct or indirect in the zone of the magnetic cell, which is twice as large as the crystal's primitive cell and folds its bands.", "The magnetic orders were compared without spin–orbit coupling, which is strong on Os, and can change which is lowest.", "r²SCAN can choose the wrong magnetic order, or give one to a crystal that really has none."], "caution": "Some of these results are doubtful; see the notes after them.", "values": {"formation_energy_eV_per_atom": -1.819, "energy_above_hull_meV_per_atom": 38, "cohesive_energy_eV_per_atom": 4.96, "band_gap_eV": 0.64, "gap_is_direct": false, "least_direct_gap_eV": 0.65, "density_g_per_cm3": 6.41, "volume_Å3_per_atom": 8.89, "magnetic_order": "antiferromagnetic", "kind_of_order_is_decided_in_this_method": true, "net_moment_μB_per_formula_unit": 0.0, "formation_energy_with_spin_orbit_eV_per_atom": -1.822, "band_gap_with_spin_orbit_eV": 0.57, "dimensions_of_bonding": 3, "is_polar": true, "nearest_neighbours_Å": {"Li–O": 1.98, "Os–O": 2.0, "Tc–O": 2.0}, "neighbours": {"Li1 and Li2": "6 O at 2.00 to 2.25 Å [LiO₆ octahedron, uneven bonds, angles 84 to 99°]", "Li3": "6 O (2 at 1.98, 2 at 2.09 and 2 at 2.23 Å) [LiO₆ octahedron, uneven bonds, angles 84 to 99°]", "Li4": "6 O (2 at 2.01, 2 at 2.03 and 2 at 2.18 Å) [LiO₆ octahedron]", "Os": "6 O (2 at 2.00, 2 at 2.04 and 2 at 2.05 Å) and 1 Tc at 2.51 Å [OsO₆ octahedron, angles 82 to 102°]", "Tc": "6 O (2 at 2.00, 2 at 2.03 and 2 at 2.05 Å) and 1 Os at 2.51 Å [TcO₆ octahedron, angles 82 to 102°]", "O1": "4 Li at 1.98 to 2.18 Å, 1 Os at 2.00 Å and 1 Tc at 2.00 Å", "O2 and O3": "4 Li at 2.01 to 2.25 Å, 1 Tc at 2.03 to 2.05 Å and 1 Os at 2.04 to 2.05 Å"}, "shortest_distances_of_other_pairs_Å": {"Li–Li": 2.76, "Li–Os": 2.88, "Li–Tc": 2.88}, "lowest_mixture_of_other_formulas": [{"formula": "Li2TcO3", "space_group": "C2/m", "share_of_atoms": 0.5, "formation_energy_eV_per_atom": -2.017, "structure_is_from": "our own calculations"}, {"formula": "Li3OsO4", "space_group": "P-1", "share_of_atoms": 0.4, "formation_energy_eV_per_atom": -1.806, "structure_is_from": "our own calculations"}, {"formula": "LiOsO3", "space_group": "R3c", "share_of_atoms": 0.083, "formation_energy_eV_per_atom": -1.517, "structure_is_from": "the Materials Project"}, {"formula": "Os", "share_of_atoms": 0.017}], "energy_above_that_mixture_meV_per_atom": 38}, "structure": {"cell": {"a": 5.188, "b": 8.374, "c": 5.227, "beta": 109.96}, "sites": [["Li", "2a", 0, 0.0024, 0], ["Li", "2a", 0, 0.3342, 0], ["Li", "2a", 0, 0.6633, 0], ["Li", "2b", 0, 0.5, 0.5], ["Os", "2b", 0, 0.1494, 0.5], ["Tc", "2b", 0, 0.8493, 0.5], ["O", "4c", 0.2455, 0.4997, 0.2349], ["O", "4c", 0.2479, 0.3249, 0.7224], ["O", "4c", 0.2467, 0.6716, 0.7242]], "relaxed_in": "r²SCAN", "before_relaxation": {"source": "a calculated one from the Open Quantum Materials Database", "space_group": "C2", "cell": {"a": 5.125, "b": 8.424, "c": 5.182, "beta": 109.09}, "sites": [["Li", "2a", 0, 0, 0], ["Li", "2a", 0, 0.3308, 0], ["Li", "2a", 0, 0.6643, 0], ["Li", "2b", 0, 0.4994, 0.5], ["Os", "2b", 0, 0.147, 0.5], ["Tc", "2b", 0, 0.8505, 0.5], ["O", "4c", 0.2418, 0.4983, 0.2339], ["O", "4c", 0.2438, 0.3242, 0.7284], ["O", "4c", 0.2438, 0.6708, 0.7304]]}}, "notes_on_the_results": {"notes": ["Through their 6 O, Li1 to Li3 each share edges with 8 Li, 2 Os and 2 Tc, and corners with 2 Li (Li–O–Li 172 to 177°), 2 Os and 2 Tc. Through its 6 O, Li4 shares edges with 6 Li, 3 Os and 3 Tc, and corners with 6 Li (Li–O–Li 172 to 177°). Through its 6 O, Os shares edges with 9 Li and 3 Tc, and corners with 6 Li. Through its 6 O, Tc shares edges with 9 Li and 3 Os, and corners with 6 Li.", "In its magnetic order, a distortion strains the crystal by up to 0.3% and shifts atoms by up to 0.04 Å, which is averaged out in the structure that is given.", "Without a U, the gap in r²SCAN of a compound with moments on an open d shell can be several times too narrow."]}, "run_times": {"relaxation_and_ground_state": ["The learned potential PET-MAD, first guess at the structure, which DFT may not use (12 atoms): 10 s on 4 vCPUs (Intel Xeon).", "r²SCAN single point, 2 runs (12 atoms): 11 s (100 k-points, spin-polarised) and 25 s (256 k-points, light settings) on 4 vCPUs (Intel Xeon).", "r²SCAN single point, 19 runs (spin-polarised): from 8 s (12 atoms, 294 k-points, light settings) to 49 s (24 atoms, 216 k-points) on 16 vCPUs, summing to 5.8 min.", "r²SCAN relaxation (12 atoms, 180 k-points, spin-polarised, 8 steps): 59 s on 16 vCPUs (Intel Xeon).", "r²SCAN relaxation, 3 runs (spin-polarised): from 19 s (12 atoms, 384 k-points, 2 steps) to 1.9 min (24 atoms, 216 k-points, 5 steps) on 16 vCPUs (Intel Xeon), summing to 3.3 min.", "r²SCAN single point with band energies, 3 runs (24 atoms, spin-polarised): from 13 s (75 k-points, bands at 17 k-points) to 2.8 min (216 k-points, bands at 348 k-points) on 16 vCPUs (Intel Xeon), summing to 4.0 min.", "r²SCAN+SOC single point with band energies (24 atoms, 75 k-points, bands at 17 k-points): 33 s on 16 vCPUs (Intel Xeon).", "Together these used 3.9 vCPU-hours."]}}